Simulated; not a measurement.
{"formula": "HfZr2Sn", "space_group": "P4/mmm", "property": "relaxed structure and formation energy", "method": {"name": "r²SCAN", "program": "dft", "known_error": "On alloys and other crystals with few anions or none in our tests, it missed measured formation enthalpies by 0.05 eV per atom and volumes by 1.5% on average. Its competing phases and elements may have used any of our builds. Put on one zero, their energies agreed within 0.13 meV per atom in nine of ten, but about one magnetic run in fifty ended in another state."}, "notes": ["A learned potential took the relaxation's first steps, and DFT finished it. No distortion of lower symmetry was looked for, except any that an order of spins or orbitals brings, so the crystal may be unstable against one.", "The values with spin–orbit coupling rest on a further run, with no atom moved. All the others leave it out.", "The hull is built from a list of measured and predicted phases of these elements, in the same method. Most of those were relaxed by a learned potential and then loosely by DFT, which in a few left the potential's cell as it was.", "In our tests the cohesive energies of 22 transition metals missed by 0.4 eV per atom on average, and a compound carries its elements' errors in proportion.", "The states at the Fermi level are averaged over about 0.1 eV.", "The formation energy is relative to hcp Hf, ω-Zr (lower in r²SCAN than its usual form) and grey Sn.", "Our list of phases has no other structure of this formula, so none was compared.", "r²SCAN puts grey tin, the reference for Sn, about 0.1 eV per atom too far below white tin, the metal (against the real difference in Mehl et al., arXiv:2010.07168). So a metal's formation energy can be about 0.1 eV too high for each Sn atom, as our fit to measured intermetallics also finds, with a wide scatter. That changes its energy above the hull only where elemental Sn is a competing phase."], "values": {"formation_energy_eV_per_atom": -0.347, "energy_above_hull_meV_per_atom": 79, "cohesive_energy_eV_per_atom": 5.6, "band_gap_eV": 0.0, "states_at_fermi_level_per_eV_per_atom": 0.89, "unenhanced_sommerfeld_coefficient_mJ_per_K2_per_mol_of_atoms": 2.11, "density_g_per_cm3": 9.04, "volume_Å3_per_atom": 22.04, "magnetic_order": "none", "formation_energy_with_spin_orbit_eV_per_atom": -0.349, "band_gap_with_spin_orbit_eV": 0.0, "states_at_fermi_level_with_spin_orbit_per_eV_per_atom": 0.88, "dimensions_of_bonding": 3, "is_polar": false, "nearest_neighbours_Å": {"Hf–Sn": 3.13, "Zr–Zr": 3.13}, "neighbours": {"Hf": "4 Sn at 3.13 Å and 8 Zr at 3.16 Å [cuboctahedron]", "Zr": "4 Zr at 3.13 Å, 4 Hf at 3.16 Å and 4 Sn at 3.16 Å [cuboctahedron]", "Sn": "4 Hf at 3.13 Å and 8 Zr at 3.16 Å [cuboctahedron]"}, "lowest_mixture_of_other_formulas": [{"formula": "Zr5Sn3", "space_group": "P6_3/mcm", "share_of_atoms": 0.667, "formation_energy_eV_per_atom": -0.633, "structure_is_from": "the Materials Project"}, {"formula": "Hf", "share_of_atoms": 0.208}, {"formula": "HfZr2", "space_group": "P6/mmm", "share_of_atoms": 0.125, "formation_energy_eV_per_atom": -0.03, "structure_is_from": "OQMD"}], "energy_above_that_mixture_meV_per_atom": 79}, "structure": {"cell": {"a": 4.422, "c": 4.508}, "sites": [["Hf", "1a", 0, 0, 0], ["Zr", "2e", 0, 0.5, 0.5], ["Sn", "1c", 0.5, 0.5, 0]], "relaxed_in": "r²SCAN", "before_relaxation": {"source": "a calculated one from the Alexandria database", "space_group": "P4/mmm", "cell": {"a": 4.455, "c": 4.462}, "sites": [["Hf", "1a", 0, 0, 0], ["Zr", "2e", 0, 0.5, 0.5], ["Sn", "1c", 0.5, 0.5, 0]]}}, "notes_on_the_results": {"notes": ["No lower state came from starting with parallel or opposed spins."]}, "run_times": {"relaxation_and_ground_state": ["The learned potential PET-MAD, first guess at the structure, which DFT may not use (4 atoms): 16 s on 4 vCPUs (AMD EPYC).", "r²SCAN single point, 12 runs: from 6 s (4 atoms, 400 k-points, light settings) to 21 s (8 atoms, 180 k-points, spin-polarised, light settings) on 4 vCPUs (AMD EPYC), summing to 2.3 min.", "r²SCAN relaxation (4 atoms, 432 k-points, 4 steps): 13 s on 4 vCPUs (AMD EPYC).", "r²SCAN relaxation (4 atoms, 2,420 k-points, 6 steps): 14 s on 16 vCPUs (AMD EPYC).", "r²SCAN single point with band energies (4 atoms, 490 k-points, bands at 224 k-points): 12 s on 4 vCPUs (AMD EPYC).", "r²SCAN single point with density of states (4 atoms, 1,458 k-points): 16 s on 4 vCPUs (AMD EPYC).", "r²SCAN+SOC single point with density of states (4 atoms, 1,458 k-points): 18 s on 16 vCPUs (AMD EPYC).", "Together these used 21 vCPU-minutes."]}}